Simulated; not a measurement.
{"formula": "Cs3TeO4Cl", "space_group": "P-43m", "property": "Bader charges", "method": {"name": "r²SCAN+rVV10, with Bader's analysis of the density", "program": "our DFT code", "known_error": "In our tests on over 100 crystals, our DFT code's and VASP's mean charges of an element differed by 0.01 e in the median, and by about 0.3 e at most, in perchlorates, where our DFT code's match a calculation with all the electrons."}, "notes": ["A Bader charge is not an oxidation state: in a salt it's usually smaller, and in an alloy it also counts how the atoms share the space.", "Our own script averages the atoms' charges, and gives any maximum of the density on a bond between two like atoms of a non-metal or metalloid to those atoms.", "The values leave out spin–orbit coupling.", "The remaining notes are on the crystal's structure and ground state.", "The gap in r²SCAN+rVV10 is typically 20 to 30% too narrow, by our tests."], "values": {"mean_charges_e": {"Cs": 0.88, "Te": 3.08, "Cl": -0.82, "O": -1.22}, "mean_basin_volumes_Å3": {"Cs": 39.0, "Te": 14.4, "Cl": 31.0, "O": 22.5}}, "structure": {"cell": {"a": 6.419}, "sites": [["Cs", "3c", 0, 0.5, 0.5], ["Te", "1a", 0, 0, 0], ["Cl", "1b", 0.5, 0.5, 0.5], ["O", "4e", 0.1647, 0.1647, 0.1647]], "relaxed_in": "r²SCAN+rVV10", "starting_structure": "a calculated one, made by putting other elements into a structure from the Materials Project or the Crystallography Open Database and relaxing it with the learned potential PET-OMat"}, "ground_state": {"method": "r²SCAN+rVV10", "program": "our DFT code", "energy_above_hull_meV_per_atom": 78, "magnetic_order": "none"}, "notes_on_the_results": {"notes": ["The basins leave out 5% of the cell, where the density is under 0.001 electrons per bohr³."]}, "run_times": {"this_property": ["Our DFT code, r²SCAN+rVV10 single point with Bader charges (9 atoms, 128 k-points): 14 s on 4 vCPUs (Intel Xeon)."]}}